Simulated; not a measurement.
{"film": "amorphous In–Ga–Zn oxide (In:Ga:Zn = 3:2:1)", "defect": "one added H", "method": "Plane-wave PAW DFT in VASP 6.6.1, with the potentials In_d, Ga_d_GW, Zn, O and H, at 450 eV, in a periodic amorphous cell of about 72 metal atoms, made self-consistent at the one k-point (¼, ¼, ¼). Each run begins with a rough one in PBEsol, which in a charged cell gives a BRMIX warning, as it starts from neutral atoms. Every run is a single point at a structure that r²SCAN relaxed in our DFT code, in a cell that a learned potential had quenched. A defect's structure is a minimum from a search about one site. It needn't be the lowest there, nor its charge the stable one. The cell has one defect for about 100 O, and a uniform background cancels any charge. Its O are matched to the perfect film's by the least movement, which also names any vacant site, and a distance from the defect is from the nearest of that site and its H. r²SCAN and LAK are meta-GGAs, and HSE06 is a screened hybrid. A quadrupole coupling, as NMR sees it, is C_Q = eQV_zz/h, where V_zz is the largest principal value in size of the electric field gradient at the nucleus, with the atoms at rest and no spin. η is that tensor's asymmetry, from 0 to 1, and near 1 the sign of C_Q means little. Q is 2.85783 for ²H, −25.58 for ¹⁷O, 772 for ¹¹⁵In, 107 for ⁷¹Ga and 122 for ⁶⁷Zn, in mb (Pyykkö, Mol. Phys. 116, 1328, 2018), the last good to 8%. The cores are frozen, so their polarisation is left out. The atoms described are any H, any hydroxyl's O, the nearest metal to any H on metal and, where electrons are trapped, the nearby metal or pair of metals whose spheres gain most s electrons in r²SCAN. Beside an H, those must also match the metals that hold the electrons in our DFT code. If that leaves no O or no metal, the most changed one is added, which is that within 4 Å whose 1s level the defect moves most, up or down. In, Ga and Zn count as bonded to O within 2.65, 2.35 and 2.5 Å, and to H within 2.45, 2.2 and 2.25, and H to O within 1.3.", "film's_making": "The film is modelled by 8 cubic, periodic and stoichiometric cells of 174 atoms, with no surface and no hydrogen of their own. A learned potential cooled each from a melt, at 10 K/ps from 1,900 to 700 K, at no pressure. r²SCAN relaxed the cells to zero pressure, though a cube keeps a shear stress of about 1 GPa, and aged them: it put a vacancy (neutral, and +2) or a proton at each O, or a hydride beside each metal atom, relaxed, undid that and relaxed again, and kept any form that was over 0.04 eV lower with no O–O or metal–metal bond. A wider search can still find lower ones. A sputtered or ALD film isn't made so, and its structure may differ.", "known_errors": "Against PySCF's r²SCAN with all electrons in 11 small molecules, the gradients at In, Ga and Zn were on average 10 to 12% too small with the usual potentials, and 2 to 4% with semicore ones, which free the next s and p shells. With either they were about 4% too small at O, and 3% too large at H. In four cells of amorphous InGaZnO₄, semicore potentials raised In's by 10%, Ga's by 9% and Zn's by 4%. No value here is corrected for that. In five defects' cells with the usual potentials, a cutoff of 600 eV or four k-points moved an element's in r²SCAN by under 1% on average. No larger cell was tried, and no second code has repeated a film.", "lab_check": "Against seven measured couplings of Zn, Ga and O in crystalline oxides and hydroxides, r²SCAN's median miss was 20%, which misses our bar of 15%, LAK's 20% and HSE06's 18%. r²SCAN's were 20 to 26% too small at three Ga, 43% at the one Zn, and up to 17% too large at three O. With semicore potentials, which we tried afterwards, its median miss was 18%. We found none at In or H, or in a film.", "series": "Quadrupole couplings: added H atoms in amorphous In–Ga–Zn oxide (In:Ga:Zn = 3:2:1)", "cell": {"name": "cell 5, site 110", "atoms_with_no_defect": "In36 Ga24 Zn12 O102", "side_Å": 12.98, "film's_density_g/cm³": 6.15}, "charge": "−1", "hydrogen_is": "H on metal", "atoms_within_4_Å_of_the_defect_or_described_below,_by_their_numbers_in_this_cell,_xyz_in_Å": "H 174: 0.00 0.00 0.00; In 10: -0.97 1.36 -0.62; In 25: 1.43 -0.84 -1.40; O 100: -0.03 -2.17 0.42; O 81: 0.30 0.78 -2.36; O 145: 1.17 -0.06 2.33; O 78: -0.11 2.51 1.10; Zn 63: 1.66 1.63 1.49; O 110: 2.84 0.32 -0.40; O 84: -2.79 1.43 0.30; O 82: -2.41 0.15 -2.03; In 22: 1.60 -2.06 1.79; O 111: 0.00 -1.99 -2.52; Ga 51: -1.00 -0.35 -3.20; In 24: -1.75 -2.54 1.59; Zn 68: -0.60 -3.37 -1.06; O 87: -1.72 -0.93 3.06; O 72: 2.63 -2.54 -0.32; Ga 54: -0.08 -0.27 3.71; O 113: -0.93 3.31 -1.42; O 162: -3.49 -1.27 0.55; O 86: 2.46 2.95 0.19; Ga 59: -0.94 2.59 2.73; Ga 56: -3.49 -1.17 -1.29; In 31: -3.33 0.45 1.98", "about_this_form": ["This form came from a search for H on metal, which usually isn't the lowest at this charge: in r²SCAN a hydroxyl beside a metal–metal bond is often lower."], "nuclei": [{"nucleus": "²H of atom 174", "is": "an H on metal", "neighbours_(and_how_many_O_each_metal_has)": "In at 1.78 Å (5 O), In at 2.17 Å (5 O); nearest O at 2.21 and 2.50 Å", "C_Q_MHz": {"r²SCAN": 0.049, "LAK": 0.051, "HSE06": 0.05}, "η": {"r²SCAN": 0.37, "LAK": 0.36, "HSE06": 0.36}}, {"nucleus": "¹⁷O of atom 81", "is": "the most changed O within 4 Å", "neighbours_(and_how_many_O_each_metal_has)": "Ga at 1.91 Å (5 O), In at 2.19 Å (6 O), In at 2.20 Å (5 O), In at 2.23 Å (5 O)", "from_the_defect_Å": 2.5, "in_the_perfect_film": "Ga at 1.95 Å (5 O), In at 2.07 Å (5 O), In at 2.14 Å (6 O), In at 2.56 Å (6 O)", "moved_from_there_Å": 0.39, "in_the_perfect_film_in_r²SCAN": {"C_Q_MHz": -2.04, "η": 0.89}, "C_Q_MHz": {"r²SCAN": -1.62, "LAK": -1.63, "HSE06": -1.63}, "η": {"r²SCAN": 0.45, "LAK": 0.42, "HSE06": 0.46}}, {"nucleus": "¹¹⁵In of atom 10", "is": "the nearest metal to an H on metal", "neighbours": "O at 2.04, 2.11, 2.23, 2.23 and 2.36 Å; H at 1.78 Å; nearest metal Ga at 3.09 Å", "from_the_defect_Å": 1.78, "in_the_perfect_film": "O at 2.00, 2.07, 2.09, 2.13 and 2.32 Å; nearest metal Ga at 3.08 Å", "moved_from_there_Å": 0.15, "in_the_perfect_film_in_r²SCAN": {"C_Q_MHz": -293, "η": 0.86}, "C_Q_MHz": {"r²SCAN": 271, "LAK": -272, "HSE06": -285}, "η": {"r²SCAN": 1.0, "LAK": 1.0, "HSE06": 0.98}}], "other_atoms_within_4_Å": {"columns": "the atom (and its neighbours), its distance from the defect in Å, C_Q in MHz in the perfect film in r²SCAN, the same here in r²SCAN, LAK and HSE06, and η here in r²SCAN", "rows": ["In 25 (5 O and 1 H, was 6 O) 2.17 -210 -275 -273 -291 0.57", "O 100 (In2Zn, was In3Zn) 2.21 3.55 5.36 5.19 5.63 0.49", "O 145 (InGaZn) 2.61 5.42 5.73 5.46 5.90 0.53", "O 78 (In2GaZn, was InGaZn) 2.74 -4.54 -4.54 -4.41 -4.67 0.06", "Zn 63 (4 O) 2.76 -26.3 -23.9 -24.4 -24.9 0.58", "O 110 (InGaZn) 2.88 3.57 3.70 3.50 3.87 0.41", "O 84 (In3) 3.15 5.99 5.89 5.52 6.13 0.12", "O 82 (InGa2Zn) 3.16 -3.21 -3.58 -3.46 -3.70 0.74", "In 22 (6 O) 3.16 -156 156 155 164 0.89", "O 111 (In2GaZn) 3.22 -2.90 -2.51 -2.53 -2.48 0.51", "Ga 51 (5 O) 3.37 18.3 22.9 23.1 23.5 0.79", "In 24 (6 O) 3.47 285 251 249 264 0.70", "Zn 68 (6 O) 3.59 20.1 20.3 20.9 20.5 0.84", "O 87 (In3Ga, was In2Ga) 3.63 4.59 -3.29 -3.08 -3.45 0.36", "O 72 (In3GaZn) 3.67 3.08 -2.72 -2.60 -2.83 0.66", "Ga 54 (4 O) 3.72 12.5 13.8 14.0 14.2 0.41", "O 113 (In3Ga) 3.72 3.13 3.32 3.02 3.52 0.88", "O 162 (In3Ga) 3.75 3.65 3.30 3.21 3.36 0.88", "O 86 (InGaZn) 3.85 3.91 3.70 3.41 3.91 0.74", "Ga 59 (4 O) 3.88 -15.2 -15.8 -16.0 -16.5 0.65", "Ga 56 (4 O) 3.90 6.7 7.5 7.5 7.6 0.71", "In 31 (6 O) 3.90 299 350 349 365 0.81"]}, "run_times": ["r²SCAN ground state, with core levels and field gradients, in VASP, 2 runs (174 to 175 atoms): 596 to 831 s each on 16 vCPUs (AMD EPYC, Intel Xeon).", "LAK ground state, with core levels and field gradients, in VASP (175 atoms): 863 s on 16 vCPUs (AMD EPYC).", "HSE06 ground state, with core levels and field gradients, in VASP (175 atoms): 2,699 s on 16 vCPUs (AMD EPYC)."]}